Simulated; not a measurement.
{"material": "amorphous Zr₅₃Hf₃₄P₁₃", "nominal_atomic_percent": {"Hf": 34.0, "P": 13.0, "Zr": 53.0}, "how_its_cells_were_made": "The learned potential PET-MAD-S 1.6 cooled 6 melts of about 100 atoms (starting temperature 2800 to 3100 K) at 31 to 34 K/ps, with its pressure corrected to DFT's, to 45% of their starting temperature, and then to 300 K in a few ps. VASP, in r²SCAN at one k-point, without spin, then relaxed each glass's atoms and volume at 0 K. So fast a quench leaves more disorder than a real glass has, and the composition may really crystallise or unmix.", "cell": "Number 4 of 5. One cell's values scatter about the glass's.", "atoms_in_the_cell": {"Hf": 35, "P": 14, "Zr": 54}, "structure": {"method": "A learned potential's quench, relaxed in r²SCAN by VASP.", "cubic_cell_side_angstrom": 13.031, "positions_angstrom": {"Hf": [[12.43, 2.26, 8.48], [5.58, 2.55, 4.42], [6.88, 8.16, 3.05], [10.97, 1.88, 5.77], [7.13, 10.19, 11.33], [3.57, 10.12, 4.04], [2.68, 9.53, 7.23], [7.38, 12.71, 0.56], [2.95, 2.25, 2.7], [2.82, 11.17, 1.22], [7.46, 5.34, 2.11], [5.75, 5.69, 4.69], [9.93, 0.91, 3.0], [5.09, 12.18, 11.48], [5.53, 10.33, 1.2], [3.41, 1.03, 5.54], [3.53, 5.95, 10.5], [6.81, 2.61, 1.51], [1.65, 12.63, 3.55], [9.08, 5.93, 9.4], [2.88, 7.34, 4.78], [0.36, 12.86, 6.52], [4.64, 5.2, 7.5], [3.68, 8.92, 12.22], [7.09, 11.98, 8.79], [6.24, 7.36, 13.0], [6.26, 7.09, 9.77], [9.51, 7.47, 1.21], [12.63, 3.54, 12.7], [8.38, 11.2, 2.97], [10.92, 9.18, 6.84], [8.44, 3.39, 4.46], [7.56, 6.31, 6.95], [5.39, 8.33, 6.38], [11.76, 8.39, 11.8]], "P": [[6.11, 10.5, 4.08], [7.42, 0.84, 3.3], [0.64, 13.0, 9.05], [11.75, 9.04, 1.29], [8.15, 1.4, 8.9], [3.78, 6.23, 0.0], [9.11, 11.14, 7.35], [11.29, 4.66, 8.96], [7.87, 9.41, 0.77], [8.73, 1.93, 12.87], [2.56, 11.66, 5.92], [3.97, 7.6, 8.54], [6.76, 3.87, 6.5], [12.3, 0.42, 4.15]], "Zr": [[10.19, 10.32, 9.88], [1.29, 1.77, 10.89], [8.97, 12.85, 11.05], [8.95, 8.0, 11.46], [10.53, 6.09, 6.61], [6.71, 1.71, 11.2], [2.37, 2.96, 7.88], [4.46, 4.77, 2.2], [1.7, 6.7, 7.61], [10.63, 11.72, 5.2], [11.08, 5.61, 11.68], [0.03, 4.58, 6.8], [0.74, 4.76, 10.0], [11.91, 7.4, 8.98], [12.93, 6.97, 4.93], [10.04, 10.76, 0.09], [0.5, 9.99, 5.17], [4.76, 10.01, 9.35], [8.04, 8.92, 8.44], [8.18, 9.6, 5.49], [5.63, 1.69, 7.6], [5.05, 12.81, 2.95], [10.48, 0.12, 8.24], [12.0, 12.54, 11.0], [8.15, 4.71, 12.17], [0.88, 2.39, 5.03], [1.23, 6.79, 12.62], [11.35, 4.46, 4.07], [10.08, 2.73, 10.65], [8.16, 0.37, 5.83], [0.46, 10.38, 12.69], [2.41, 3.84, 12.98], [4.02, 7.82, 2.03], [2.99, 4.35, 5.21], [1.71, 8.48, 10.14], [11.11, 0.83, 0.22], [2.24, 11.62, 11.0], [3.27, 12.75, 8.43], [9.14, 6.63, 4.16], [0.06, 10.39, 8.87], [5.24, 11.53, 6.42], [12.72, 2.3, 2.34], [5.38, 4.22, 12.31], [6.79, 4.02, 9.37], [10.89, 9.03, 3.75], [10.03, 3.74, 1.33], [1.09, 8.67, 2.52], [12.15, 11.63, 2.24], [1.27, 0.53, 0.4], [12.1, 6.24, 1.61], [1.43, 5.21, 2.75], [4.31, 1.36, 0.14], [4.02, 2.64, 10.27], [9.3, 3.38, 7.57]]}}, "density": {"method": "The volume that VASP's r²SCAN gave after the learned potential's quench.", "known_error": "Against 31 measured amorphous metals it was 3% high on average, and its root-mean-square error in a change was 9%.", "g_per_cm3": 8.71}, "resistivity": {"method": "Calculated by the Kubo–Greenwood formula, in r²SCAN without spin, by our plane-wave PAW DFT code, at 500 eV on a shifted 3×3×3 mesh. The formula's delta function is broadened to a half-width of 0.1 eV at 1/e of its height. The conductivity is averaged over the axes. The structure is VASP's relaxed one, with no thermal motion, so the temperature enters only by the Fermi function. Spin–orbit coupling, localisation beyond the cell, and a real sample's impurities, voids and surfaces are left out.", "known_error": "It narrowly missed our bar on 93 measured amorphous metals with under 40% of Mn, Fe and Co. It was about 10% low on average, and the root-mean-square error of the logarithm was 26% (32% among films), against 53% for one constant. By a split made afterwards, the 71 that are based on transition metals give 21% against 28%, with 83% of clearly different pairs in the right order, where our bar is 85%. All ten that measure over 300 µΩ cm came out at 0.4 to 0.7 of that. Only one of the 93 held nitrogen, and none was a boride or phosphide of an early transition metal.", "at_300_k_microohm_cm": 175.0, "at_other_broadenings_microohm_cm": {"0.05 eV": 173.0, "0.2 eV": 176.0, "0.4 eV": 170.0}, "notes_on_the_results": {"cautions": ["Among the checked alloys that were calculated at 100 to 200 µΩ cm, one constant did as well as this method (22%), so a small difference from another such alloy may not be real."]}}, "density_of_states": {"method": "Our sums over the same levels, in r²SCAN without spin, by our plane-wave PAW DFT code, each broadened by exp(−x²/s²) with s = 0.15 eV, and counting both spins.", "known_error": "It wasn't checked against measurements. A measured Sommerfeld coefficient is larger than the bare one, by the electrons' coupling to vibrations and spins.", "at_the_fermi_level_per_ev_and_atom": 0.94}, "run_times": ["r²SCAN ground state and Kubo–Greenwood sums in our DFT code (103 atoms): 545 s on 16 vCPUs (AMD EPYC)."]}